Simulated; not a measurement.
{"formula": "CuAl2", "space_group": "I4/mcm", "property": "the elastic constants, and the bulk, shear and Young's moduli", "method": {"name": "small strains, starting from the crystal as relaxed in AM05", "program": "VASP 6.6.1", "run_in": "AM05", "as_run": ["VASP strained the relaxed crystal, in AM05."], "in_general": "The cell is strained slightly along each independent direction, its atoms are relaxed, and the elastic constants are read from the stresses, in the ground state's own method and magnetic order. The moduli are Hill's means for a dense polycrystal at 0 K. They say how a perfect crystal gives at first, and nothing of when it yields or breaks. Our DFT code, VASP or ABINIT gives the forces and stresses, and our own scripts fit the constants to them. Outside our DFT code they also relax the atoms, and they correct VASP's stress for its cutoff."}, "notes": ["VASP strained the relaxed crystal, in AM05."], "values": {"bulk_modulus_in_GPa": 111, "shear_modulus_in_GPa": 46, "Young's_modulus_in_GPa": 121}, "structure": {"cell": {"a": 6.02, "c": 4.776}, "sites": [["Cu", "4a", 0, 0, 0.25], ["Al", "8h", 0.1584, 0.6584, 0]], "relaxed_in": "AM05", "starting_structure": "a measured one from the Crystallography Open Database"}, "notes_on_the_results": {"notes": ["Elastic constants in GPa (atoms relaxed under strains of about 2%, x along a and y in the plane of a and b): C₁₁ = 191, C₁₂ = 75.1, C₁₃ = 63.7, C₃₃ = 211, C₄₄ = 29.9, C₆₆ = 53.0.", "A polycrystal, by Hill's mean: bulk modulus 111 GPa, shear modulus 45.7 GPa, Young's modulus 121 GPa, Poisson's ratio 0.32."]}, "run_times": {"this_calculation": ["The learned potential PET-OMat, finite-difference Hessian to precondition DFT's relaxation, 4 runs (6 atoms): 11 to 14 s each on 4 vCPUs (AMD EPYC), summing to 52 s.", "VASP, AM05 relaxation in a fixed cell for the elastic constants, 4 runs (6 atoms, 14×14×14 k-mesh, 3 steps): 2.1 to 7.3 min each on 16 vCPUs (AMD EPYC), summing to 20 min.", "Together these used 5.3 vCPU-hours."]}}